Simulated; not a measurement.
{"formula": "MgVSi2O6", "space_group": "C2/c", "property": "altermagnetism and spin splitting", "method": {"name": "r²SCAN+U (U = 1 eV on V)", "program": "dft", "known_error": "Its classing of a given order agreed with a second analysis for all 137 antiferromagnets in our tests, so it is as sure as the calculated order and structure."}, "notes": ["The remaining notes are on the crystal's structure and ground state.", "In our tests on oxides, the gap in r²SCAN with a U missed measured ones by 0.5 eV on average, and was about as often too wide as too narrow.", "r²SCAN+U can choose the wrong magnetic order, or give one to a crystal that really has none."], "caution": "The crystal's structure or ground state is in some doubt; see the notes after the results.", "values": {"is_altermagnet": false, "largest_spin_moment_within_a_sphere_μB": 2.22}, "structure": {"cell": {"a": 10.124, "b": 8.864, "c": 5.326, "beta": 111.87}, "sites": [["Mg", "4e", 0, 0.263, 0.25], ["V", "4e", 0, 0.9098, 0.25], ["Si", "8f", 0.2056, 0.4102, 0.697], ["O", "8f", 0.1184, 0.2569, 0.6509], ["O", "8f", 0.1226, 0.0982, 0.1743], ["O", "8f", 0.1524, 0.5297, 0.8779]], "relaxed_in": "r²SCAN+U (U = 1 eV on V)", "starting_structure": "a calculated one from the Materials Project"}, "ground_state": {"method": "r²SCAN+U", "program": "dft", "energy_above_hull_meV_per_atom": 21, "magnetic_order": "antiferromagnetic"}, "notes_on_the_results": {"notes": ["In the calculated order, spins are opposed in all of the V–V pairs at 3.11 Å. The real crystal's pattern can be another.", "It isn't an altermagnet, since an inversion takes one spin's atoms to the other's, which makes the two spins' bands the same at every k-point. None of the orders that were searched is one.", "The remaining notes are on the crystal's structure and ground state.", "The crystal's relaxation moved far from the starting structure."]}}